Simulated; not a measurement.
{"formula": "ScCo5", "space_group": "F-43m", "property": "plasma frequency and Fermi velocity", "method": {"name": "r²SCAN", "program": "The DFT code and BoltzTraP2 26.3.1", "known_error": "In our tests on 28 metals, its plasma frequencies missed the measured ones by 13% in the median and were mostly too high, most of all in the magnets Fe and FeSn, at 1.7 and 2.6 times the measured."}, "notes": ["BoltzTraP2 interpolated the bands from 104 irreducible k-points. The sums over the Fermi surface are at 300 K, without spin–orbit coupling. The plasma frequency is Drude's, unscreened. All electrons are taken to have one mean free path λ, which isn't calculated. Correlations that make electrons heavier are left out.", "These are the figures of the magnetic order that is given, and can change much with that order.", "The remaining notes are on the crystal's structure and ground state.", "r²SCAN puts the magnetic metals Cr, Fe and Co too low in energy beside many of their compounds, so one that has been made can seem unstable, most of all where that element is among its competing phases.", "r²SCAN can give a metal moments that are too large, or that the real one lacks, and can choose the wrong order."], "structure": {"cell": {"a": 6.699}, "sites": [["Sc", "4a", 0, 0, 0], ["Co", "4c", 0.25, 0.25, 0.25], ["Co", "16e", 0.6251, 0.6251, 0.6251]], "relaxed_in": "r²SCAN", "starting_structure": "a calculated one from the Alexandria database"}, "values": {"plasma_frequency_eV": 4.12, "rms_fermi_velocity_1e5_m_per_s": 2.92, "resistivity_times_mean_free_path_1e-16_ohm_m2": 11.8, "spin_polarisation_of_current_percent": 48}, "ground_state": {"method": "r²SCAN", "program": "dft", "energy_above_hull_meV_per_atom": 46, "magnetic_order": "ferromagnetic"}, "notes_on_the_results": {"notes": ["The mean plasma frequency is 3.54 eV for the majority spin and 2.10 eV for the minority spin, which add in squares. In these sums the two spins have 0.12 and 0.84 states per eV and atom, with root-mean-square velocities of 7.14 and 1.59 × 10⁵ m/s. With one relaxation time, the current's spin polarisation is 48%, in favour of the majority spin."]}, "run_times": {"this_property": ["r²SCAN single point with band energies, 2 runs (6 atoms, 11×11×11 k-mesh, spin-polarised): 23 s (bands at 45 k-points) and 30 s (bands at 104 k-points) on 4 vCPUs (Intel Xeon).", "r²SCAN single point with band energies (6 atoms, 11×11×11 k-mesh, bands at 320 k-points, spin-polarised): 20 s on 16 vCPUs (Intel Xeon).", "BoltzTraP2, band interpolation and Boltzmann transport, 2 runs (6 atoms): 24 s (12 bands, 45 irreducible k-points) and 24 s (13 bands, 104 irreducible k-points) on 4 vCPUs (AMD EPYC).", "Together these used 12 vCPU-minutes."]}}